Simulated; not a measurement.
{"reaction": "NHBr2 → NBr2 + H", "what": "Loss of H from dibromoamine as a radical, in the gas", "about": "Each species is calculated as one uncharged molecule in vacuum, in its lowest form found, whatever its form in a real solid, liquid or vapour. Molecules are chosen to fill series, and some have never been made.", "series": ["Loss of H from MHBr2 as a radical, in the gas", "Loss of H from NHZ2 as a radical, in the gas", "Loss of H from NHₙBr₃₋ₙ as a radical, in the gas"], "method": {"program": "The DFT code, in Gaussian basis sets, with all electrons and scalar relativity (X2C).", "structures": "Shapes, conformers and spins were searched with the learned potential OrbMol-v2. The lowest few of each spin were then relaxed in PBE0-D3(BJ), which also gave the harmonic vibrations. That used x2c-TZVPPall on C and H, and the energies' basis on other atoms.", "energies": "Single points on those structures, each with a search for lower electronic states, in x2c-TZVPPall (quadruple zeta from K on) with added diffuse functions, and with no counterpoise correction. Open shells are unrestricted, and so is a singlet where that lowers it. Each species has the spin that is lowest in ωB97M-V, which is the main method. ωB97M(2) is a double hybrid.", "CCSD(T)": "On restricted Hartree–Fock orbitals, in x2c-TZVPPall, plus MP2's change on going to x2c-QZVPPall with added diffuse functions. Hf to Hg instead have cc-pwCVTZ-PP and cc-pwCVQZ-PP, with core potentials. The valence is correlated, with any shells just under it, and the rest is frozen. It isn't extrapolated to a complete basis.", "thermal_terms": "An ideal gas at 1 bar, of rigid rotors with PBE0-D3(BJ)'s unscaled harmonic vibrations. The entropy of modes under about 100 cm⁻¹ is damped by Grimme's formula. Only one conformer counts, so entropies and free energies of floppy molecules are rough. All the methods share these terms, and the spin–orbit shift.", "charges_and_bond_orders": "Intrinsic charges and spin populations come from the DFT code's own form of intrinsic atomic orbitals, and bond orders are Wiberg–Mayer indices in similar orbitals.", "spin_orbit_coupling": "Only degenerate radicals' first-order lowering is counted, from their PBE0 orbitals, or for a free atom from the DFT code's built-in PBE atom."}, "check_against_measurements": "This reaction counts as unchecked, as the check had too few cases like it. On 36 measured main-group bond enthalpies (nearly all to H, halogens or alkyls, and none of them to Ga or In), ωB97M-V is off by a mean of 10 kJ/mol (3.1%), and passes the marks that were set beforehand.", "check_of_the_search": "Of 139 random reactions that were searched again, with 2.5 times the effort and other random starts, 0 of 263 species and 2 of 32 saddles came out over 4 kJ/mol lower. The largest fall in a barrier was 41 kJ/mol (13%). The reaction enthalpies moved by a mean of 0.1 kJ/mol (0.04%). That leaves out 1 whose repeat hadn't ended.", "products_less_reactants": {"enthalpy_at_298_K_kJ_per_mol": {"ωB97M-V": 350.0, "PBE0-D3(BJ)": 329.2, "r²SCAN-D4": 318.5, "ωB97M(2)": 348.1, "CCSD(T)": 347.2}, "agreement": "The 5 values agree on its sign. They span 32 kJ/mol, or 9% of ωB97M-V's.", "its_parts_kJ_per_mol": {"ωB97M-V electronic energy": 377.9, "spin–orbit shift": 0.0, "PBE0-D3(BJ) zero-point energy": -33.7, "heating to 298 K": 5.9}, "PBE0-D3(BJ)_entropy_at_298_K_J_per_mol_K": 111, "ωB97M-V_Gibbs_energy_at_1_bar_kJ_per_mol": {"298 K": 317, "500 K": 293, "700 K": 269}, "D3(BJ)_dispersion's_part_of_PBE0's_value_kJ_per_mol": 1.5}, "the_broken_bond_in_PBE0-D3(BJ)": {"ligand": "H", "distances_Å": {"N–H": 1.019}, "bond_order": 0.87, "relaxed_force_constant_N_per_m": 674, "ligand's_intrinsic_charge_e": 0.34, "ligand's_Bader_charge_e": 0.41, "electronic_energy_to_part_the_unrelaxed_fragments_kJ_per_mol": 361, "their_relaxation_afterwards_kJ_per_mol": {"the rest": -5, "the ligand": 0}}, "ceilings_on_the_rate": {"method": "A rough ceiling, as no path was searched: the equilibrium constant, times the rate at which the two products would rejoin if every collision of hard spheres 5 Å across did so, and at most kT/h. A barrier to rejoining, a change of spin or the need to line up makes the real rate lower, perhaps by powers of ten. It's the forward rate alone, in the high-pressure limit, so a small molecule at a reactor's pressure can be far slower, and a surface far faster. The rates aren't checked against measurements, and an error of 10 kJ/mol changes one 8-fold at 300 °C. The methods share their entropies, whose error can be tenfold too, and isn't in the spread.", "200 °C": {"log10_of_the_rate_per_s": {"ωB97M-V": -22.2, "PBE0-D3(BJ)": -19.9, "r²SCAN-D4": -18.7, "ωB97M(2)": -21.9, "CCSD(T)": -21.8}, "spread_across_methods_in_powers_of_ten": 3.5, "in_ωB97M-V": {"set_by": "the products' parting", "ΔH_kJ_per_mol": 353, "log10_of_the_prefactor_of_exp(−ΔH/RT)_per_s": 16.8}}, "300 °C": {"log10_of_the_rate_per_s": {"ωB97M-V": -15.4, "PBE0-D3(BJ)": -13.5, "r²SCAN-D4": -12.5, "ωB97M(2)": -15.2, "CCSD(T)": -15.1}, "spread_across_methods_in_powers_of_ten": 2.9, "in_ωB97M-V": {"set_by": "the products' parting", "ΔH_kJ_per_mol": 354, "log10_of_the_prefactor_of_exp(−ΔH/RT)_per_s": 16.9}}, "400 °C": {"log10_of_the_rate_per_s": {"ωB97M-V": -10.6, "PBE0-D3(BJ)": -9.0, "r²SCAN-D4": -8.2, "ωB97M(2)": -10.5, "CCSD(T)": -10.4}, "spread_across_methods_in_powers_of_ten": 2.4, "in_ωB97M-V": {"set_by": "the products' parting", "ΔH_kJ_per_mol": 355, "log10_of_the_prefactor_of_exp(−ΔH/RT)_per_s": 16.9}}}, "species": [{"species": "NHBr2", "name": "dibromoamine", "formula": "HBr2N", "spin": "singlet", "starts_relaxed": {"by the learned potential": 16, "by DFT, until clearly higher": 3}, "in_PBE0-D3(BJ)": {"bonds_to_the_centre": [{"ligand": "H", "count": 1, "distances_Å": {"N–H": 1.019}, "bond_order": 0.87, "relaxed_force_constant_N_per_m": 674, "ligand's_intrinsic_charge_e": 0.34}, {"ligand": "Br", "count": 2, "distances_Å": {"N–Br": 1.891}, "bond_order": 0.99, "relaxed_force_constant_N_per_m": 241, "ligand's_intrinsic_charge_e": 0.11}], "angles_degrees": {"Br–N–Br": [112], "Br–N–H": [102]}, "centre's_charge_e": {"intrinsic": -0.56, "Bader": -0.69}, "dipole_moment_D": 1.16, "highest_filled_level_eV": -7.58, "orbital_gap_eV": 4.94, "zero_point_energy_kJ_per_mol": 42.3, "entropy_at_298_K_J_per_mol_K": 298, "strongest_harmonic_infrared_bands_[cm⁻¹,km/mol]": [[541, 2], [631, 31], [948, 33], [3498, 41]], "atoms_Å": "N 0.000 0.000 0.000; H 0.836 -0.487 -0.321; Br 0.604 1.791 0.074; Br -0.230 -0.730 1.730"}}, {"species": "NBr2", "name": "nitrogen dibromide", "formula": "Br2N", "spin": "doublet", "⟨S²⟩_in_ωB97M-V": 0.759, "starts_relaxed": {"by the learned potential": 8, "by DFT, until clearly higher": 3}, "in_PBE0-D3(BJ)": {"bonds_to_the_centre": [{"ligand": "Br", "count": 2, "distances_Å": {"N–Br": 1.841}, "bond_order": 1.19, "relaxed_force_constant_N_per_m": 262, "ligand's_intrinsic_charge_e": 0.2}], "angles_degrees": {"Br–N–Br": [112]}, "centre's_charge_e": {"intrinsic": -0.41, "Bader": -0.42}, "centre's_intrinsic_spin_population": 0.8, "dipole_moment_D": 0.87, "highest_filled_level_eV": -7.67, "orbital_gap_eV": 4.11, "zero_point_energy_kJ_per_mol": 8.6, "entropy_at_298_K_J_per_mol_K": 295, "strongest_harmonic_infrared_bands_[cm⁻¹,km/mol]": [[649, 128]], "atoms_Å": "N 0.000 0.000 0.000; Br -0.697 -0.162 1.697; Br 1.545 -0.980 -0.210"}}, {"species": "H", "name": "hydrogen atom", "formula": "H", "smiles": "[H]", "spin": "doublet", "⟨S²⟩_in_ωB97M-V": 0.75}], "run_times": ["search over shapes, conformers and spins, with the learned potential OrbMol-v2, 2 runs (3 to 4 atoms): 12 to 13 s each on 4 vCPUs (AMD EPYC).", "PBE0-D3(BJ) relaxations and vibrations, in the DFT code, 3 runs (1 to 4 atoms): 4 to 153 s each on 4 vCPUs (AMD EPYC, Intel Xeon).", "single points in four functionals, with PBE0's charges and bond orders, in the DFT code, 3 runs (1 to 4 atoms): 7 to 57 s each on 4 vCPUs (AMD EPYC, Intel Xeon).", "CCSD(T) in a triple-zeta basis, and MP2 in a quadruple-zeta one, in the DFT code, 2 runs (3 to 4 atoms): 16 to 23 s each on 8 vCPUs (AMD EPYC).", "CCSD(T) in a triple-zeta basis, and MP2 in a quadruple-zeta one, in the DFT code (1 atoms): 2 s on 4 vCPUs (AMD EPYC).", "PBE0-D3(BJ) single points of the two unrelaxed fragments, in the DFT code (3 atoms): 8 s on 4 vCPUs (AMD EPYC)."]}